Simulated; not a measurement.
{"formula": "TlCuCrCl6", "space_group": "C2", "property": "magnetic ground state among collinear orders", "method": {"name": "r²SCAN+U+rVV10 (U = 1 eV on Cr)", "program": "dft", "known_error": "On oxides and halides with a U in our tests, it told rightly whether a magnet has a net moment or is an antiferromagnet in 158 of 184, missed measured ordered moments by 0.3 μB on average, and gave an order to 10 of 11 that really have none. Its competing phases and elements may have used any of our builds. Put on one zero, their energies agreed within 0.13 meV per atom in nine of ten, but about one magnetic run in fifty ended in another state."}, "notes": ["The moments are spins alone, and a site's is that within a sphere whose radius is about 0.4 of its atom's shortest bond.", "A label such as Cl1 counts that element's sites, in the structure's order.", "The values with spin–orbit coupling rest on a further run, with no atom moved and the spins started along c. All the others leave it out.", "r²SCAN binds monovalent Cu in halides too weakly against divalent Cu and the metal, by 0.3 to 0.5 eV for each Cu atom in our tests against measurement. So it makes the real CuCl, CuBr and CuI unstable, and halides with less Cu too stable."], "caution": "Some of these results are doubtful; see the notes after them.", "structure": {"cell": {"a": 6.417, "b": 10.386, "c": 6.961, "beta": 92.99}, "sites": [["Tl", "2a", 0, 0, 0], ["Cu", "2b", 0, 0.3196, 0.5], ["Cr", "2b", 0, 0.6567, 0.5], ["Cl", "4c", 0.1252, 0.4831, 0.6977], ["Cl", "4c", 0.1613, 0.8003, 0.7147], ["Cl", "4c", 0.1912, 0.1656, 0.6723]], "relaxed_in": "r²SCAN+U+rVV10 (U = 1 eV on Cr)", "starting_structure": "a calculated one from the Alexandria database"}, "values": {"magnetic_order": "antiferromagnetic", "kind_of_order_is_decided_in_this_method": true, "net_moment_μB_per_formula_unit": 0.0, "site_moments_μB": {"Cu": [0.58, -0.58], "Cr": [2.71, -2.71], "Cl1": [0.06, -0.06], "Cl3": [0.09, -0.09]}, "with_spin_orbit": {"sizes_of_spin_moments_μB": {"Cu": 0.58, "Cr": 2.71}}, "without_it_on_the_same_k_points": {"sizes_of_spin_moments_μB": {"Cu": 0.58, "Cr": 2.71}}, "list_of_orders": [{"order": "the ground state's order (spins opposed in none of the Cr–Cu pairs at 3.50 Å, all at 3.64 Å and all of the Cu–Cu pairs at 6.95 Å)", "energy_meV_per_magnetic_atom": -13.0}, {"order": "spins opposed in none of the Cr–Cu pairs at 3.50 Å, all at 3.64 Å and none of the Cu–Cu pairs at 6.95 Å", "energy_meV_per_magnetic_atom": -12.2}, {"order": "Cr opposed to Cu (spins opposed in all of the Cr–Cu pairs at 3.50 Å, all at 3.64 Å and none of the Cu–Cu pairs at 6.95 Å)", "energy_meV_per_magnetic_atom": -11.8}, {"order": "parallel spins", "energy_meV_per_magnetic_atom": 0}]}, "ground_state": {"method": "r²SCAN+U+rVV10", "program": "dft", "energy_above_hull_meV_per_atom": 54}, "notes_on_the_results": {"notes": ["By their coarse meshes of k-points, the list's energies can be several meV off.", "The crystal's relaxation began in space group P312 with 9 atoms in the primitive cell, and didn't keep that symmetry.", "Spins are parallel out to 3.50 Å, and opposed in all of the Cr–Cu pairs at 3.63 Å.", "This is the lowest state found from 13 collinear starts. The list's distances and energies, per Cu or Cr atom, are from rougher runs with fewer k-points, on the structure relaxed from parallel spins. With the two compared states relaxed and with the full k-points, this state lies 13.7 meV per Cu or Cr atom below parallel spins. The list leaves out further states, from −11.7 up.", "The crystal has moments on Cu, which has no U, and in our tests on such compounds the gap in r²SCAN+U+rVV10 was typically a third of HSE06's."]}}